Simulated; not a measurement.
{"formula": "C12H12N2O2S2", "space_group": "P2_1/c", "property": "band gap", "method": {"name": "HSE06, without phonons or spin–orbit coupling, but for the values that name the coupling", "program": "dft", "known_error": ""}, "notes": ["Coordinates of k are in the reciprocal axes of the conventional cell."], "values": {"band_gap_eV": 3.83, "gap_type": "direct", "valence_top_at": "zone-boundary point k = (0.5, 0, 0)", "conduction_bottom_at": "zone-boundary point k = (0.5, 0, 0)", "least_direct_gap_eV": 3.83, "band_gap_with_spin_orbit_eV": 3.83}, "structure": {"cell": {"a": 8.04, "b": 6.912, "c": 10.622, "beta": 91.51}, "sites": [["C", "4e", 0.0423, 0.0918, 0.478], ["C", "4e", 0.2, 0.0274, 0.9276], ["C", "4e", 0.2278, 0.0965, 0.049], ["C", "4e", 0.2723, 0.6449, 0.391], ["C", "4e", 0.3736, 0.7452, 0.4766], ["C", "4e", 0.3989, 0.6743, 0.597], ["H", "4e", 0.0506, 0.6973, 0.0542], ["H", "4e", 0.1286, 0.0623, 0.4023], ["H", "4e", 0.1245, 0.11, 0.8616], ["H", "4e", 0.2503, 0.6997, 0.2968], ["H", "4e", 0.4339, 0.6221, 0.9488], ["H", "4e", 0.477, 0.7423, 0.669], ["O", "4e", 0.344, 0.0599, 0.2465], ["N", "4e", 0.3244, 0.5073, 0.6331], ["S", "4e", 0.1566, 0.1892, 0.6134]], "relaxed_in": "r²SCAN+rVV10", "starting_structure": "a measured one from the Crystallography Open Database"}, "ground_state": {"method": "r²SCAN+rVV10", "program": "dft", "energy_above_hull_meV_per_atom": 327, "band_gap_eV": 3.07, "magnetic_order": "none"}, "notes_on_the_results": {"notes": ["Spin–orbit coupling doesn't change the gap in r²SCAN on this structure, and so is taken not to change HSE06's.", "The remaining notes are on the crystal's structure and ground state.", "Its volume ends 5% smaller than in the measured structure from which it began. The calculation leaves out thermal and zero-point expansion."]}, "run_times": {"this_property": ["HSE06 single point with band energies (60 atoms, 12 k-points, bands at 6 k-points): 31 s on 16 vCPUs (Intel Xeon).", "r²SCAN single point, 2 runs (60 atoms): 7 s (18 k-points) and 22 s (72 k-points) on 16 vCPUs (Intel Xeon).", "r²SCAN single point with band energies, 2 runs (60 atoms, 18 k-points): 14 s (bands at 19 k-points) and 27 s (bands at 69 k-points) on 16 vCPUs (Intel Xeon).", "r²SCAN+SOC single point with band energies (60 atoms, 18 k-points, with a search for the band edges over many further k-points): 34 s on 16 vCPUs (Intel Xeon).", "Together these used 36 vCPU-minutes.", "Of these, the runs added for a study of the band edges with spin–orbit coupling (methods run: r²SCAN, r²SCAN+SOC) used 28 vCPU-minutes.", "A calculation may also rest on runs that weren't added for it."]}}